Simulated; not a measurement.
{"material": "amorphous As₄₄Ga₂₀Se₃₆", "nominal_atomic_percent": {"As": 44.0, "Ga": 20.0, "Se": 36.0}, "how_its_cells_were_made": "A learned potential (a NEP) cooled 6 melts of about 100 atoms (starting temperature 1200 K) at 0.7 K/ps, under 0.3 GPa, and another, PET-MAD, annealed them. VASP, in r²SCAN+rVV10 without spin, then relaxed each glass's atoms and volume at 0 K. The melts were cooled under a load, which was chosen to bring six trial glasses near their measured densities. So fast a quench leaves more disorder than a real glass has, and the composition may really crystallise or unmix.", "cell": "Number 3 of 6. One cell's values scatter about the glass's.", "atoms_in_the_cell": {"As": 44, "Ga": 20, "Se": 36}, "structure": {"method": "A learned potential's quench, last relaxed in r²SCAN+rVV10 by our DFT code.", "cubic_cell_side_angstrom": 13.991, "positions_angstrom": {"As": [[3.22, 3.99, 0.85], [3.95, 11.65, 2.92], [3.2, 1.13, 6.56], [8.66, 13.57, 6.62], [1.27, 0.37, 9.77], [6.08, 0.54, 9.31], [0.2, 5.64, 13.3], [5.48, 10.89, 4.67], [0.35, 8.27, 1.72], [2.24, 7.09, 12.97], [6.87, 0.11, 3.41], [13.96, 12.83, 12.6], [4.31, 3.35, 6.19], [7.6, 11.81, 3.81], [4.8, 3.74, 8.58], [2.75, 7.74, 1.29], [2.88, 2.03, 8.8], [2.24, 5.61, 2.46], [5.07, 10.72, 0.99], [13.86, 5.82, 1.73], [2.85, 3.84, 11.58], [5.54, 8.66, 3.66], [2.07, 0.18, 12.07], [6.84, 0.97, 5.76], [11.94, 13.75, 9.83], [13.05, 2.95, 8.15], [4.4, 0.09, 2.99], [1.24, 3.42, 13.47], [13.72, 9.1, 13.51], [8.51, 3.65, 12.34], [10.39, 1.29, 6.93], [7.69, 8.8, 2.57], [12.1, 13.53, 7.34], [1.12, 11.13, 13.98], [13.3, 1.8, 10.32], [5.17, 13.73, 7.12], [9.7, 6.26, 6.04], [13.93, 1.08, 6.87], [6.98, 2.68, 8.42], [8.13, 13.15, 9.08], [9.85, 0.98, 9.41], [7.49, 10.97, 1.51], [4.07, 5.46, 13.02], [7.81, 4.36, 10.06]], "Ga": [[5.08, 12.63, 13.45], [1.76, 9.64, 9.36], [4.66, 9.67, 8.42], [11.14, 4.26, 3.34], [8.98, 8.71, 12.01], [8.04, 5.01, 3.25], [8.65, 9.45, 8.27], [13.17, 10.11, 3.13], [1.3, 3.89, 8.39], [8.02, 0.55, 13.14], [13.37, 1.95, 4.6], [7.87, 7.36, 0.56], [13.5, 0.12, 2.11], [1.31, 9.61, 6.11], [11.84, 9.77, 10.24], [10.21, 1.66, 2.12], [11.36, 9.47, 0.09], [6.33, 7.41, 5.59], [2.8, 6.98, 6.61], [10.72, 6.64, 9.2]], "Se": [[10.09, 6.47, 3.58], [1.74, 5.42, 10.16], [2.76, 11.03, 7.51], [3.65, 12.59, 11.44], [6.7, 10.83, 7.97], [12.79, 4.22, 4.99], [7.16, 12.55, 12.2], [10.0, 4.33, 9.11], [11.66, 0.35, 3.7], [0.92, 7.85, 7.89], [12.38, 7.49, 10.65], [13.26, 10.56, 5.44], [9.9, 1.73, 11.89], [12.75, 0.39, 13.84], [10.41, 10.68, 12.12], [2.58, 8.28, 4.6], [9.09, 2.89, 3.92], [11.65, 7.1, 7.01], [6.91, 5.31, 1.21], [10.67, 10.66, 8.34], [11.36, 3.48, 1.1], [6.59, 2.46, 13.12], [13.97, 10.95, 10.23], [3.76, 9.25, 10.59], [0.64, 11.91, 2.21], [9.26, 13.8, 1.03], [2.19, 4.63, 6.16], [4.33, 0.6, 0.67], [8.52, 8.45, 6.01], [6.68, 5.13, 5.2], [10.16, 7.28, 13.63], [6.76, 8.65, 12.88], [8.52, 7.66, 9.85], [1.08, 1.68, 2.93], [4.97, 7.34, 7.63], [10.96, 10.26, 2.29]]}}, "density": {"method": "The volume that VASP's r²SCAN+rVV10 gave after the learned potential's quench.", "known_error": "It was about 4% under the measured density in 32 chalcogenide glasses and films.", "g_per_cm3": 4.57}, "thermal_conductivity": {"method": "Calculated by the harmonic theory of Allen and Feldman, in r²SCAN+rVV10 without spin, by our plane-wave PAW DFT code. That relaxed the cell's atoms again at its volume, to 0.003 eV/Å, and found its force constants by perturbation theory, at 420 eV and Γ. They were interpolated to 4×4×4 wavevectors. The long-ranged forces of the Born charges are left out in this cell, where the filled and empty levels at that k-point, which may be a defect's, lie within 0.5 eV, and the levels there are smeared by 0.05 eV. A mode's diffusivity sums its couplings to the others by the heat flux, and we gave that sum's delta function a Gaussian's standard deviation of 0.49 meV, which is four spacings of the lower half of the modes. The modes have Bose–Einstein statistics, and the structure is frozen at every temperature. Anharmonicity, the long free paths of sound waves, any electrons' heat and a film's interfaces are left out.", "known_error": "It usually reads low, and it failed its check on changes. For about 35 chalcogenide glasses and films at room temperature, it gave a median of about 0.75 of the measured value, and 0.6 to 1.15 for eight in ten. Most bulk selenides read about 0.7, as did Ge₂Sb₂Te₅, the best-measured film, while one laboratory's films and two Te-rich glasses mostly read high. It followed the changes among bulk Ge–Ga–Se glasses, but among like tellurides it did worse than assuming none. Other temperatures are unchecked, and many such glasses soften or crystallise below 600 K.", "at_300_k_w_per_m_k": 0.167, "along_x_y_and_z_at_300_k_w_per_m_k": [0.18, 0.15, 0.17], "by_temperature_w_per_m_k": {"100 K": 0.147, "150 K": 0.158, "200 K": 0.163, "250 K": 0.165, "300 K": 0.167, "400 K": 0.168, "500 K": 0.169, "600 K": 0.169}}, "run_times": ["r²SCAN+rVV10 relaxation, perturbation theory and Allen–Feldman sums in our DFT code (100 atoms): 3,038 s on 16 vCPUs (AMD EPYC)."]}